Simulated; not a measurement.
{"title": "Selective deposition: binding and first reactions of WF₆ [tungsten hexafluoride] on methylated amorphous SiO₂ (a model of SiOCH), with 2.8 Si–CH₃ and 1.4 OH per nm²", "notation": "A star marks what is bound to the surface.", "series": [{"series": "Selective deposition: WF₆ [tungsten hexafluoride] on each surface", "what_changes": "the surface"}, {"series": "Selective deposition: each precursor on methylated amorphous SiO₂ (a model of SiOCH), with 2.8 Si–CH₃ and 1.4 OH per nm²", "what_changes": "the precursor"}], "method": {"slab": "The slab was cut from a glass that the learned potential PET-MAD-S 1.6 quenched from the melt, and that r²SCAN+rVV10 relaxed to zero stress. Its lower part is held, and the cut bonds there are capped with H or OH. That potential chose which silanols to condense, and CH₃ then took the place of four of the six OH that were left. One OH lies in the open, and the other is sheltered, on a Si that also bears a CH₃. r²SCAN+rVV10 relaxed that, and found none of a learned potential's annealed forms lower. For this record DFT relaxed all but the 34 held atoms of the slab's 109 (Si₂₉C₄H₂₀O₅₆), in a periodic cell of 12.05 by 12.04 Å at 91° (1.45 nm²) that is 30 Å high.", "dft": "Plane-wave PAW DFT, with a cutoff of 570 eV (around which the plane waves fade out), the Γ point alone, Gaussian smearing of 0.01 eV and a dipole correction. Each gas is one molecule in a box, at the same cutoff. Structures were converged on r²SCAN+rVV10's own forces, to 0.03 eV/Å unless a doubt says otherwise, by our optimiser, in which a learned potential only chooses the next point. Each energy is then a single point with a search for lower electronic states, magnetic ones included. The values in HSE06-D3(BJ), optB88-vdW, rev-vdW-DF2 and ωB97M-V are such single points on r²SCAN+rVV10's structures, and not those methods' own minima or saddles.", "search_for_poses": "Poses of the whole molecule were proposed by the learned potential PET-MAD-S 1.6.0 and another learned potential, from 240 starts and by brief heating. DFT relaxed 6 of the lowest. The bound state is the lowest that stayed whole, of those and of the reactions' own starts, and a lower one may exist.", "search_for_reactions": "The sorts of reaction were chosen by rule, from the molecule's groups and the face's sites. Each was searched with the potential PET-MAD (PET-MAD-S 1.6, learned from r²SCAN without spin), with D3(BJ) added, from many docked starts at a few sites of each kind and from the lowest poses, by climbing from half-made bonds and by driving them. A second search with a learned potential proposed further paths. DFT followed the likeliest paths of the likeliest sorts, going by their tops and by how firmly their products are held. A product is its own path's, and a lower one may lie at another site. A saddle has a negative curvature in DFT, and was followed down on both sides. No barrier was searched for between the gas, the bound state and a path's own start. A lower path, or another reaction altogether, may exist.", "warnings": "The optimiser's points go through the program's interface for dynamics, which can warn of a trajectory's energy whenever the search jumps to an unrelated structure. A real change of electronic state at a given structure shows against its single point, and is then listed as a doubt.", "states": "All of these are r²SCAN+rVV10's, unless a key names another method. An atom's number is its place in the cell, and a bonded neighbour is any atom within about 1.3 times the sum of the covalent radii, which at a saddle can be a mere contact. Energies count from the surface before the step, with any arriving gas far away. An imaginary wavenumber is from DFT's curvature along a direction that the optimiser's model gave, so its size is a lower limit. A slab's gap and edges are those of the whole thin slab at its k-points, surface states and underside included, so they aren't the material's own. Where a molecule has no bound empty level, its LUMO is a state of its box. The dipole is the whole cell's, and is positive where its positive end is on top. Lists of vibrations hold the other atoms still, and so can give a smaller imaginary one. Positions are those of the molecule and the atoms that hold it, with the vacuum along +z."}, "known_errors": ["This method's transition states missed our check against measurements: r²SCAN+rVV10 put 18 of 19, mostly of small molecules on silicon and metals, lower against the gas than experiments do, and was off by 0.38 eV on average (76% of their mean size, or 3.7 decades in a rate at 250 °C), and rev-vdW-DF2 by 0.30 eV (59%). A second check judged r²SCAN+rVV10's mean errors by pass marks that we fixed beforehand. Its measurements are mostly of small molecules, and its desorptions mostly of weakly bound ones, near 200 K. The 55 free-energy barriers to desorption from metals were 22% off, mostly too high, which passes, but is no better than guessing one value for all (rev-vdW-DF2 was 30% off, mostly too low, and misses). Without Au and Ag r²SCAN+rVV10's error is 32%, which would miss. The 31 on bare oxides and graphite were 18% off, which passes (rev-vdW-DF2 was 29% off, and misses). The 20 prefactors of desorption were 1.5 decades off, mostly too high, which only just passes, but is no better than guessing one value for all. The 16 free-energy barriers to a first reaction on metals were 26% off, mostly too low, which misses (rev-vdW-DF2 was 26% off, mostly too low, and misses). The 14 free-energy barriers to a layer's decomposition on metals were 51% off, mostly too high, which misses, and is no better than guessing one value for all (rev-vdW-DF2 was 50% off, and misses). The worst was four times too high, in a perfect layer that left its fragments no free site, and 3 more layers gave no value. The 10 chances that a precursor reacts at a collision were 4.2 decades off, too high in 8, which misses, and is no better than guessing one value for all (rev-vdW-DF2 was 4.0 decades off, too high in 8, and misses). About half of those references are our estimates from the dose that saturates a face, whereas the calculation is for its best site. The 12 chances that H₂ or CH₄ reacts at a collision with a metal were 1.6 decades off, too high in 12, which passes (rev-vdW-DF2 was 1.0 decades off, too high in 10, and passes). The 43 full layers' densities were 27% off, which misses. On metals the outcome was right for 42 of 43 molecules that react on heating, and 18 of 27 that leave whole, which misses. Another 5 of its slowest cases hadn't ended. No rate was checked for a precursor of Mo, Ru or Hf, on a native oxide, or for any precursor on a layer.", "In r²SCAN+rVV10, 39 bound states moved by 0.02 eV on average (1% of the binding), and by 0.2 eV at most. The tops of 34 fastest reactions moved by 0.11 eV (11% of the barrier): four were lower by 0.1 to 0.5 eV, and three were higher, the worst by 0.8 and 1.2 eV. Once a slower reaction's top fell by 0.5 eV, which made it the fastest. Both searches share their potentials and their rules for sites, so they can miss the same path.", "Outside the rates, energies are electronic ones, extrapolated to no smearing, with no zero-point, thermal or entropy terms and no spin–orbit coupling. They hold for this slab and coverage, and the slab's size wasn't varied for this case.", "The face is one ideal slab, without steps, defects or impurities other than any that its description names, and it carries one such molecule in each cell.", "These are calculated steps on ideal slabs, and no forecast of whether or where a film grows, even where the methods agree. A rule that we built on such steps called 22 of 50 published cases of selective deposition rightly (44%), where always saying “no selectivity” gets 25.", "The SiOCH slab may not be in its lowest form. "], "doubts": ["This is one patch of 1.5 nm² of one glass, whose sites differ from each other and from other patches'. It has strained small rings, and hollows about 5 Å deep. Its methyls are all on top, where a real low-k film also has them inside, and often pores."], "binding": {"value": {"quantity": "adsorption energy, which is negative where it binds. With its sign turned it's the barrier to desorption, if none lies in the way of adsorption", "eV": {"r²SCAN+rVV10": -0.52, "HSE06-D3(BJ)": -0.57, "optB88-vdW": -0.62, "rev-vdW-DF2": -0.38, "ωB97M-V": -0.49}, "agreement": "The slab's 5 methods with dispersion agree on the sign, and span 0.24 eV, or 46% of r²SCAN+rVV10's value."}, "relaxed_poses_above_the_lowest_in_r²SCAN+rVV10_eV": "0.00, 0.00, 0.00, 0.00, 0.01, 0.29. These are the relaxations' own energies, before any search for a lower magnetic state.", "held_by": "no bond or hydrogen bond, going by distances", "shortest_distances_Å": {"its F to the face's H": 2.3}, "states": {"the surface alone": {"bonded_neighbours_Å": {"Si41": "O29 1.62, O40 1.62, O53 1.63, O56 1.64", "H107": "O106 0.96"}, "bader_charges_e": {"Si41": 3.36, "H107": 0.61}, "gap_eV": {"r²SCAN+rVV10": 6.29, "HSE06-D3(BJ)": 7.33}, "band_edges_from_the_vacuum_eV": {"r²SCAN+rVV10": {"highest_filled": -7.73, "lowest_empty": -1.43}, "HSE06-D3(BJ)": {"highest_filled": -8.57, "lowest_empty": -1.24}}, "dipole_e_Å": -0.13}, "the free molecule": {"bonded_neighbours_Å": {"W110": "F114 1.84, F111 1.84, F113 1.84, F112 1.84, F116 1.84, F115 1.84", "F111": "W110 1.84", "F113": "W110 1.84"}, "bader_charges_e": {"W110": 3.51, "F111": -0.58, "F113": -0.58}, "homo_lumo_gap_eV": {"r²SCAN+rVV10": 5.94, "HSE06-D3(BJ)": 7.38}}, "the bound molecule": {"bonded_neighbours_Å": {"Si41": "O29 1.62, O40 1.62, O53 1.63, O56 1.64", "H107": "O106 0.96", "W110": "F115 1.83, F111 1.84, F112 1.84, F114 1.84, F116 1.84, F113 1.85", "F111": "W110 1.84", "F113": "W110 1.85"}, "bader_charges_e": {"Si41": 3.36, "H107": 0.61, "W110": 3.5, "F111": -0.59, "F113": -0.61, "sum over the atoms from the gas": -0.04}, "gap_eV": {"r²SCAN+rVV10": 2.58, "HSE06-D3(BJ)": 3.69}, "dipole_e_Å": -0.18}}, "vibrations": {"method": "r²SCAN+rVV10, harmonic, with imaginary wavenumbers written as negative", "moving_atoms": "F6W", "zero_point_energy_less_the_reactants_eV": 0.02, "wavenumbers_per_cm": [763, 714, 706, 691, 681, 666, 313, 309, 308, 248, 244, 236, 153, 145, 130, 73, 53, 47, 34, 24, 19]}, "positions_Å": "O29 13.84 3.59 10.15; O40 11.73 3.26 11.56; Si41 13.35 3.32 11.67; O53 14.02 1.93 12.20; O56 13.76 4.58 12.64; O106 11.18 0.84 15.88; H107 11.94 0.28 16.01; W110 14.79 2.35 15.99; F111 13.36 2.80 14.93; F112 16.19 1.84 17.06; F113 14.22 0.59 15.93; F114 13.76 2.63 17.49; F115 15.83 2.13 14.50; F116 15.32 4.11 16.07"}, "reactions": [{"sort": "exchange of its F with the face's O–H", "equation": "O–H* + WF₆ → O–WF₅* + HF", "reacting_bonds": {"where_the_path's_search_began": "at an OH bonded to one Si, with that group's own hydrogen", "bonds_to_form": ["H107–F114", "W110–O106"], "bonds_to_break": ["O106–H107"], "bonds_free_to_break_or_stay": ["W110–F114"]}, "outcome": "One saddle was found on the path.", "values": [{"quantity": "barrier, from the bound molecule to the highest saddle", "eV": {"r²SCAN+rVV10": 0.83, "HSE06-D3(BJ)": 1.0, "optB88-vdW": 0.99, "rev-vdW-DF2": 0.91, "ωB97M-V": 0.93}, "agreement": "The slab's 5 methods with dispersion span 0.17 eV, or 20% of r²SCAN+rVV10's value."}, {"quantity": "energy of the highest saddle, from the reactants apart", "eV": {"r²SCAN+rVV10": 0.31, "HSE06-D3(BJ)": 0.43, "optB88-vdW": 0.38, "rev-vdW-DF2": 0.53, "ωB97M-V": 0.43}, "agreement": "The slab's 5 methods with dispersion agree on the sign, and span 0.22 eV, or 71% of r²SCAN+rVV10's value."}, {"quantity": "reaction energy with all the products on the surface, from the reactants apart", "eV": {"r²SCAN+rVV10": -0.35, "HSE06-D3(BJ)": -0.42, "optB88-vdW": -0.39, "rev-vdW-DF2": -0.22, "ωB97M-V": -0.34}, "agreement": "The slab's 5 methods with dispersion agree on the sign, and span 0.20 eV, or 57% of r²SCAN+rVV10's value."}, {"quantity": "reaction energy with the by-product in the gas, from the reactants apart", "eV": {"r²SCAN+rVV10": -0.18, "HSE06-D3(BJ)": -0.37, "optB88-vdW": -0.27, "rev-vdW-DF2": -0.14, "ωB97M-V": -0.22}, "agreement": "The slab's 5 methods with dispersion agree on the sign, and span 0.23 eV, or 128% of r²SCAN+rVV10's value."}, {"quantity": "desorption energy of the by-product, which includes the surface's relaxation afterwards, with no barrier searched for", "eV": {"r²SCAN+rVV10": 0.17, "HSE06-D3(BJ)": 0.06, "optB88-vdW": 0.13, "rev-vdW-DF2": 0.08, "ωB97M-V": 0.12}, "agreement": "The slab's 5 methods with dispersion agree on the sign, and span 0.11 eV, or 65% of r²SCAN+rVV10's value."}], "states": [{"state": "the path's start", "is": "a minimum", "energy_eV": -0.31, "lengths_Å": {"H107–F114": 2.14, "W110–O106": 2.26, "O106–H107": 0.96, "W110–F114": 1.88}, "bonded_neighbours_Å": {"O106": "H107 0.96, Si71 1.68, W110 2.26", "H107": "O106 0.96", "W110": "F112 1.85, F115 1.85, F113 1.85, F116 1.85, F114 1.88, F111 1.88, O106 2.26", "F114": "W110 1.88"}, "bader_charges_e": {"O106": -1.39, "H107": 0.64, "W110": 3.47, "F114": -0.62, "sum over the atoms from the gas": -0.14}, "gap_eV": {"r²SCAN+rVV10": 3.44, "HSE06-D3(BJ)": 4.54}, "dipole_e_Å": -0.35}, {"state": "the saddle", "is": "a saddle", "energy_eV": 0.31, "lengths_Å": {"H107–F114": 1.06, "W110–O106": 2.02, "O106–H107": 1.31, "W110–F114": 2.22}, "angles_deg": {"O106–H107–F114": 135, "W110–F114–H107": 80, "H107–O106–W110": 83, "F114–W110–O106": 62}, "imaginary_wavenumber_per_cm": 253, "bonded_neighbours_Å": {"O106": "Si71 1.65, W110 2.02", "H107": "F114 1.06", "W110": "F116 1.84, F113 1.84, F115 1.84, F112 1.85, F111 1.87, F114 2.22, O106 2.02", "F114": "H107 1.06, W110 2.22"}, "bader_charges_e": {"O106": -1.41, "H107": 0.71, "W110": 3.44, "F114": -0.7}, "gap_eV": {"r²SCAN+rVV10": 2.97, "HSE06-D3(BJ)": 4.09}, "dipole_e_Å": -0.34}, {"state": "the path's end", "is": "a minimum", "energy_eV": -0.35, "lengths_Å": {"H107–F114": 0.93, "W110–O106": 1.86, "O106–H107": 2.01, "W110–F114": 3.66}, "bonded_neighbours_Å": {"O106": "Si71 1.66, W110 1.86", "H107": "F114 0.93", "W110": "F112 1.84, F116 1.84, F115 1.84, F113 1.85, F111 1.85, O106 1.86", "F114": "H107 0.93"}, "bader_charges_e": {"O106": -1.35, "H107": 0.72, "W110": 3.46, "F114": -0.74}, "gap_eV": {"r²SCAN+rVV10": 3.11, "HSE06-D3(BJ)": 4.19}, "dipole_e_Å": -0.56}, {"state": "the surface after the step", "is": "a minimum", "lengths_Å": {"W110–O106": 1.84}, "bonded_neighbours_Å": {"O106": "Si71 1.65, W110 1.84", "W110": "O106 1.84, F112 1.85, F116 1.85, F115 1.85, F113 1.85, F111 1.85"}, "bader_charges_e": {"O106": -1.32, "W110": 3.46}, "gap_eV": {"r²SCAN+rVV10": 3.3, "HSE06-D3(BJ)": 4.41}, "band_edges_from_the_vacuum_eV": {"r²SCAN+rVV10": {"highest_filled": -8.08, "lowest_empty": -4.78}, "HSE06-D3(BJ)": {"highest_filled": -8.9, "lowest_empty": -4.49}}, "dipole_e_Å": -0.43}, {"state": "the leaving gas", "is": "a molecule of HF", "lengths_Å": {"H107–F114": 0.92}, "bonded_neighbours_Å": {"H107": "F114 0.92", "F114": "H107 0.92"}, "bader_charges_e": {"H107": 0.72, "F114": -0.72}, "homo_lumo_gap_eV": {"r²SCAN+rVV10": 9.74, "HSE06-D3(BJ)": 10.74}}], "vibrations_at_its_top": {"method": "r²SCAN+rVV10, harmonic, with imaginary wavenumbers written as negative", "moving_atoms": "HF6OW", "zero_point_energy_less_the_reactants_eV": -0.02, "wavenumbers_per_cm": [2060, 1043, 992, 887, 731, 701, 689, 660, 615, 513, 429, 382, 346, 298, 289, 276, 244, 190, 185, 131, 86, 83, 54, 41, 30, 20, -235]}, "positions_Å": {"the saddle": "Si71 10.25 0.70 14.47; O106 11.02 0.86 15.92; H107 10.59 0.70 17.14; W110 12.82 0.48 16.74; F111 13.19 0.95 14.97; F112 13.36 0.12 18.47; F113 12.34 -1.27 16.49; F114 11.05 0.49 18.07; F115 14.61 0.09 16.51; F116 12.88 2.26 17.22", "the surface after the step": "Si71 10.26 0.69 14.44; O106 11.19 0.85 15.79; W110 12.52 0.42 16.99; F111 13.80 0.67 15.67; F112 11.33 0.19 18.38; F113 12.34 -1.36 16.52; F115 13.90 -0.10 18.11; F116 12.75 2.18 17.52"}}, {"sort": "scission of its W–F bond", "equation": "WF₆ → WF₅* + F*, opening one of the face's Si–O bonds", "reacting_bonds": {"where_the_path's_search_began": "with the molecule's W brought to an O atom bonded to two Si, and its F to a Si atom bonded to four O, across the bond between those", "bonds_to_form": ["W110–O80", "F112–Si75"], "bonds_to_break": ["W110–F112", "O80–Si75"]}, "outcome": "One saddle was found on the path.", "values": [{"quantity": "barrier, from the bound molecule to the highest saddle", "eV": {"r²SCAN+rVV10": 0.98, "HSE06-D3(BJ)": 1.12, "optB88-vdW": 1.12, "rev-vdW-DF2": 1.06, "ωB97M-V": 0.97}, "agreement": "The slab's 5 methods with dispersion span 0.15 eV, or 15% of r²SCAN+rVV10's value."}, {"quantity": "energy of the highest saddle, from the reactants apart", "eV": {"r²SCAN+rVV10": 0.46, "HSE06-D3(BJ)": 0.55, "optB88-vdW": 0.51, "rev-vdW-DF2": 0.68, "ωB97M-V": 0.48}, "agreement": "The slab's 5 methods with dispersion agree on the sign, and span 0.22 eV, or 48% of r²SCAN+rVV10's value."}, {"quantity": "reaction energy with all the products on the surface, from the reactants apart", "eV": {"r²SCAN+rVV10": 0.11, "HSE06-D3(BJ)": 0.11, "optB88-vdW": 0.07, "rev-vdW-DF2": 0.25, "ωB97M-V": 0.12}, "agreement": "The slab's 5 methods with dispersion agree on the sign, and span 0.18 eV, or 164% of r²SCAN+rVV10's value."}], "states": [{"state": "the saddle", "is": "a saddle", "energy_eV": 0.46, "lengths_Å": {"W110–O80": 1.87, "F112–Si75": 1.61, "W110–F112": 2.57, "O80–Si75": 2.5}, "angles_deg": {"F112–W110–O80": 60, "Si75–O80–W110": 110, "W110–F112–Si75": 117, "O80–Si75–F112": 64}, "imaginary_wavenumber_per_cm": 43, "bonded_neighbours_Å": {"Si75": "O73 1.59, O64 1.63, O89 1.64, F112 1.61", "O80": "Si79 1.66, W110 1.87", "W110": "F113 1.84, F111 1.85, F114 1.85, F116 1.86, F115 1.87, O80 1.87", "F112": "Si75 1.61"}, "bader_charges_e": {"Si75": 3.36, "O80": -1.34, "W110": 3.43, "F112": -0.86, "sum over the atoms from the gas": -0.43}, "gap_eV": {"r²SCAN+rVV10": 3.39, "HSE06-D3(BJ)": 4.53}, "dipole_e_Å": -0.59}, {"state": "the path's end", "is": "a minimum", "energy_eV": 0.11, "lengths_Å": {"W110–O80": 1.84, "F112–Si75": 1.58, "W110–F112": 3.08, "O80–Si75": 2.83}, "bonded_neighbours_Å": {"Si75": "F112 1.58, O73 1.58, O64 1.63, O89 1.64", "O80": "Si79 1.68, W110 1.84", "W110": "F113 1.84, F116 1.85, F115 1.86, F114 1.86, F111 1.86, O80 1.84", "F112": "Si75 1.58"}, "bader_charges_e": {"Si75": 3.36, "O80": -1.3, "W110": 3.45, "F112": -0.86, "sum over the atoms from the gas": -0.47}, "gap_eV": {"r²SCAN+rVV10": 3.38, "HSE06-D3(BJ)": 4.53}, "dipole_e_Å": -0.66}]}], "rates": {"about": "Rates are by transition-state theory, from each named method's energies on r²SCAN+rVV10's structures, with a value for each temperature. The spread is the range of the methods' logarithms. rev-vdW-DF2 and optB88-vdW are close kin, so their agreement shows little. Gases are ideal, with their translation, rigid rotation, symmetry number and spin. Calculated vibrations are r²SCAN+rVV10's harmonic ones, of the whole molecule and of the surface's light atoms that it engages. A small imaginary one counts as real, and any under 50 cm⁻¹ is raised to that. Estimated vibrations come from a rule of ours, which turns a gas's rigid motions into soft vibrations and is fitted to calculated ones, so their prefactors are only typical ones. On 919 calculated states, most of them outside that fit, it misses the free energy's thermal part by 12% on average (about 13-fold in a rate at 280 °C), and by far more with bulky ligands, so it's shifted to match a like calculated state where there is one. Every site is taken to cover 0.2 nm², to match the calculated one, to ignore its neighbours and to trap each molecule that strikes it while it's empty. Desorption follows from that by detailed balance. “At once” marks a constant over kT/h, about 10¹³ s⁻¹, where this theory fails and no spread is given. A reaction's rate is how fast an unreacted site is converted for good, if that were its only reaction. A product can fall back until its by-product leaves, or until a further step uses it up, which is assumed to take a second. Only the time that a site spends unreacted is counted, so a rate can exceed that step's. The rate includes the wait for a molecule, so it can't exceed the collisions, and methods that all reach that limit may still differ on the barrier. Tunnelling, other conformers and a weakly bound molecule's free gliding are left out, so the spread isn't the whole error. These are single steps on an ideal face, and not rates of growth.", "celsius": [150, 250, 350, 450], "gas_pressure_Pa": 10, "log10_collisions_with_a_site_per_second": [4.2, 4.1, 4.1, 4.1], "the_whole_molecule": {"vibrations": "calculated", "entropy_of_adsorption_J_per_mol_K_at_250_C_and_1_bar": -147, "desorption": {"log10_prefactor_per_second_at_250_C": 15.6, "arrhenius_activation_energy_eV_at_250_C": {"r²SCAN+rVV10": 0.41, "optB88-vdW": 0.5, "HSE06-D3(BJ)": 0.46, "ωB97M-V": 0.38}, "log10_rate_constant_per_second": {"r²SCAN+rVV10": [10.7, 11.7, 12.3, 12.7], "rev-vdW-DF2": [12.4, "at once", "at once", "at once"], "optB88-vdW": [9.6, 10.8, 11.5, 12.0], "HSE06-D3(BJ)": [10.1, 11.2, 11.9, 12.3], "ωB97M-V": [11.0, 11.9, 12.5, 12.9], "spread": [2.8, null, null, null]}}, "log10_share_of_sites_taken_if_it_did_not_react": {"r²SCAN+rVV10": [-6.6, -7.5, -8.2, -8.7], "rev-vdW-DF2": [-8.3, -8.9, -9.4, -9.7], "optB88-vdW": [-5.4, -6.6, -7.4, -8.0], "HSE06-D3(BJ)": [-5.9, -7.0, -7.8, -8.3], "ωB97M-V": [-6.9, -7.8, -8.4, -8.8], "spread": [2.9, 2.3, 2.0, 1.7]}}, "reactions": [{"equation": "O–H* + WF₆ → O–WF₅* + HF", "vibrations": "calculated", "over_its_transition_state_from_the_bound_molecule": {"log10_prefactor_per_second_at_250_C": 11.2, "arrhenius_activation_energy_eV_at_250_C": {"r²SCAN+rVV10": 0.75, "rev-vdW-DF2": 0.83, "optB88-vdW": 0.91, "HSE06-D3(BJ)": 0.92, "ωB97M-V": 0.85}, "log10_rate_constant_per_second": {"r²SCAN+rVV10": [2.3, 4.0, 5.1, 6.0], "rev-vdW-DF2": [1.3, 3.2, 4.5, 5.4], "optB88-vdW": [0.3, 2.4, 3.8, 4.8], "HSE06-D3(BJ)": [0.2, 2.3, 3.8, 4.8], "ωB97M-V": [1.1, 3.0, 4.3, 5.3], "spread": [2.1, 1.7, 1.3, 1.2]}}, "log10_reverse_rate_constant_per_second": {"r²SCAN+rVV10": [3.3, 4.7, 5.6, 6.3], "rev-vdW-DF2": [2.3, 3.9, 4.9, 5.7], "optB88-vdW": [2.0, 3.7, 4.8, 5.5], "HSE06-D3(BJ)": [1.1, 2.9, 4.1, 5.0], "ωB97M-V": [2.0, 3.6, 4.7, 5.5], "spread": [2.2, 1.8, 1.5, 1.3]}, "desorption_of_its_by_product": "at once", "log10_chance_that_a_colliding_molecule_reacts_before_it_leaves": {"r²SCAN+rVV10": [-8.5, -7.7, -7.2, -6.7], "rev-vdW-DF2": [-11.1, -9.8, -8.9, -8.3], "optB88-vdW": [-9.3, -8.3, -7.7, -7.2], "HSE06-D3(BJ)": [-9.9, -8.8, -8.1, -7.6], "ωB97M-V": [-9.9, -8.9, -8.2, -7.6], "spread": [2.6, 2.1, 1.7, 1.6]}, "log10_rate_per_site_per_second_if_it_were_the_only_reaction": {"r²SCAN+rVV10": [-4.3, -3.6, -3.1, -2.7], "rev-vdW-DF2": [-6.9, -5.7, -4.9, -4.2], "optB88-vdW": [-5.1, -4.2, -3.6, -3.1], "HSE06-D3(BJ)": [-5.7, -4.7, -4.0, -3.5], "ωB97M-V": [-5.8, -4.8, -4.1, -3.5], "spread": [2.6, 2.1, 1.8, 1.5]}}, {"equation": "WF₆ → WF₅* + F*, opening one of the face's Si–O bonds", "note": "By r²SCAN+rVV10 at 150 °C its product mostly falls back, so its rate rests on the assumed further step, and would be higher if that is quicker.", "vibrations": "calculated and estimated", "over_its_transition_state_from_the_bound_molecule": {"log10_prefactor_per_second_at_250_C": 11.2, "log10_rate_constant_per_second": {"r²SCAN+rVV10": [-0.2, 2.0, 3.5, 4.5], "rev-vdW-DF2": [-1.1, 1.2, 2.8, 4.0], "optB88-vdW": [-1.9, 0.6, 2.3, 3.5], "HSE06-D3(BJ)": [-1.9, 0.6, 2.3, 3.5], "ωB97M-V": [-0.1, 2.1, 3.5, 4.6], "spread": [1.8, 1.5, 1.2, 1.1]}}, "log10_rate_per_site_per_second_if_it_were_the_only_reaction": {"r²SCAN+rVV10": [-15.2, -14.9, -14.7, -14.5], "rev-vdW-DF2": [-16.9, -16.3, -15.8, -15.5], "optB88-vdW": [-14.7, -14.5, -14.4, -14.3], "HSE06-D3(BJ)": [-15.2, -14.9, -14.7, -14.5], "ωB97M-V": [-15.3, -15.0, -14.8, -14.6], "spread": [2.2, 1.8, 1.4, 1.2]}}]}, "run_times": ["placing of the adsorbate's starts, by geometry alone: 3 s on 4 vCPUs (Intel Xeon).", "relaxations with a learned potential, and not DFT, 2 runs (116 atoms): 2 to 42 s each on one shared H100.", "anneals by molecular dynamics, and relaxations with a learned potential, and not DFT, 3 runs (114 to 116 atoms): 21 to 70 s each on one shared H100.", "search for poses with the learned potential PET-MAD-S 1.6.0 and D3 (116 atoms): 1,001 s on 16 vCPUs (Intel Xeon).", "r²SCAN+rVV10 relaxation, with the learned potential PET-MAD choosing the steps, 11 runs (109 to 116 atoms): 39 to 213 s each on 16 vCPUs (AMD EPYC, Intel Xeon).", "r²SCAN+rVV10 single point, with a search for lower electronic states, 12 runs (109 to 116 atoms): 50 to 264 s each on 16 vCPUs (AMD EPYC, Intel Xeon).", "r²SCAN+rVV10 relaxation of a molecule in the DFT code, with the learned potential PET-MAD choosing the steps, 2 runs (2 to 7 atoms): 23 to 39 s each on 8 vCPUs (AMD EPYC, Intel Xeon).", "r²SCAN+rVV10 single point of a molecule in the DFT code, with a search for lower electronic states, 2 runs (2 to 7 atoms): 30 to 41 s each on 8 vCPUs (AMD EPYC, Intel Xeon).", "search for the step's paths with the learned potential PET-MAD and D3(BJ), 2 runs (116 atoms): 2,830 to 3,650 s each on 32 vCPUs (AMD EPYC, Intel Xeon).", "first guesses at the step's saddles with the learned potential PET-MAD and D3(BJ), 2 runs (116 atoms): 304 to 336 s each on 16 vCPUs (AMD EPYC).", "searches for saddles and their ends with a learned potential, and not DFT, 6 runs (116 atoms): 28 to 203 s each on one shared H100.", "turning groups about their bonds, with no energies, 2 runs: 2 s each on 4 vCPUs (AMD EPYC).", "checks of the proposed structures with the learned potential PET-MAD and D3(BJ), 2 runs (116 atoms): 268 to 1,622 s each on 8 vCPUs (AMD EPYC).", "r²SCAN+rVV10 search for saddles and their ends in the DFT code, with the learned potential PET-MAD choosing the steps, 2 runs (116 atoms): 1,355 to 1,444 s each on 32 vCPUs (Intel Xeon).", "rev-vdW-DF2 single point of a molecule in the DFT code, with a search for lower electronic states, 2 runs (2 to 7 atoms): 32 to 38 s each on 8 vCPUs (Intel Xeon).", "optB88-vdW single point of a molecule in the DFT code, with a search for lower electronic states, 2 runs (2 to 7 atoms): 31 to 42 s each on 8 vCPUs (Intel Xeon).", "HSE06-D3(BJ) single point of a molecule in the DFT code, with a search for lower electronic states (7 atoms): 13 s on one H200.", "ωB97M-V single point of a molecule in the DFT code, with a search for lower electronic states (7 atoms): 12 s on one H200.", "HSE06-D3(BJ) single point of a molecule in the DFT code, with a search for lower electronic states (2 atoms): 23 s on 8 vCPUs (Intel Xeon).", "ωB97M-V single point of a molecule in the DFT code, with a search for lower electronic states (2 atoms): 103 s on 8 vCPUs (Intel Xeon).", "rev-vdW-DF2 single point, with a search for lower electronic states, 2 runs (109 to 116 atoms): 42 to 63 s each on 16 vCPUs (AMD EPYC).", "optB88-vdW single point, with a search for lower electronic states, 2 runs (109 to 116 atoms): 51 to 166 s each on 16 vCPUs (AMD EPYC, Intel Xeon).", "HSE06-D3(BJ) single point, with a search for lower electronic states (109 atoms): 19 s on one H200.", "ωB97M-V single point, with a search for lower electronic states (109 atoms): 32 s on one H200.", "rev-vdW-DF2 single points on 4 structures in the DFT code, with a search for lower electronic states (116 atoms): 155 s on 16 vCPUs (AMD EPYC).", "optB88-vdW single points on 4 structures in the DFT code, with a search for lower electronic states (116 atoms): 161 s on 16 vCPUs (AMD EPYC).", "HSE06-D3(BJ) single points on 4 structures in the DFT code, with a search for lower electronic states (116 atoms): 57 s on one H100.", "ωB97M-V single points on 4 structures in the DFT code, with a search for lower electronic states (116 atoms): 124 s on one H100.", "rev-vdW-DF2 single points on 3 structures in the DFT code, with a search for lower electronic states (116 atoms): 125 s on 16 vCPUs (AMD EPYC).", "optB88-vdW single points on 3 structures in the DFT code, with a search for lower electronic states (116 atoms): 129 s on 16 vCPUs (AMD EPYC).", "HSE06-D3(BJ) single points on 3 structures in the DFT code, with a search for lower electronic states (116 atoms): 725 s on 16 vCPUs (AMD EPYC).", "ωB97M-V single points on 3 structures in the DFT code, with a search for lower electronic states (116 atoms): 86 s on one H100.", "r²SCAN+rVV10 force constants by finite differences in the DFT code, 7 runs (109 to 116 atoms): 213 to 1,567 s each on 16 vCPUs (AMD EPYC, Intel Xeon).", "r²SCAN+rVV10 force constants by finite differences in the DFT code, 2 runs (2 to 7 atoms): 83 to 205 s each on 8 vCPUs (AMD EPYC, Intel Xeon).", "HSE06-D3(BJ) single point, with a search for lower electronic states (116 atoms): 185 s on 16 vCPUs (AMD EPYC).", "ωB97M-V single point, with a search for lower electronic states (116 atoms): 424 s on 16 vCPUs (AMD EPYC)."]}